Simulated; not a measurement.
{"formula": "NiCu2Au2", "space_group": "C2/m", "property": "orbital make-up of the electronic states", "method": {"name": "r²SCAN, with Löwdin's projections of the states", "program": "our DFT code", "known_error": "In our tests on 61 crystals, our DFT code and VASP agreed within 0.05 eV on a centre and 1 point on a share nine times in ten, but another choice of orbitals often changes a share by 10 to 60% of itself, and typically moves a centre by 0.1 eV, or by 0.3 for an early metal's d and 0.7 for a metal's p."}, "notes": ["Our DFT code projects the states on free atoms' orbitals, made orthogonal by Löwdin's method, and our own script averages over energy, so counts and shares are approximate.", "A shell's centre is the mean energy of the middle 80% of its filled states, over all its element's atoms, and its marks are the means around their 10% and 90% points. Its count includes its share of the bonds, so a formally empty shell has one too.", "Energies are from the Fermi level, and states are counted down to −12 eV. A shell may have gaps between its marks, so its centre is a mean and needn't be a level. Weight in a distant band can pull a mark far out, and the centre too.", "Densities of states are of both spins, and are converged to about 5%, except beside narrow peaks and in dips. Those at the Fermi level are averaged over about 0.1 eV, so beside a steep edge they take in its tail.", "The rest of the states lies in shells that aren't named, such as most elements' outer s, or in no orbital, as between the atoms. Most metals' empty p shells aren't projected on, so their neighbours' counts and shares take in part of that weight.", "These states are calculated without spin–orbit coupling, which would split Au 5d."], "values": {"filled_shells": {"Ni 3d": {"electrons_per_atom": 9.0, "centre_eV": -1.06, "lower_mark_eV": -3.2, "upper_mark_eV": -0.4}, "Cu 3d": {"electrons_per_atom": 9.8, "centre_eV": -2.58, "lower_mark_eV": -4.3, "upper_mark_eV": -1.6}, "Au 5d": {"electrons_per_atom": 9.7, "centre_eV": -4.91, "lower_mark_eV": -6.5, "upper_mark_eV": -2.2}}, "states_at_the_fermi_level_per_eV_per_atom": 0.44, "mean_states_per_eV_per_atom_in_ranges_from_the_fermi_level": {"−1.5 to 0 eV": 1.37, "−0.3 to 0 eV": 0.53, "0 to 0.3 eV": 0.39, "0 to 1.5 eV": 0.32}, "shares_at_the_fermi_level_percent": {"Ni 3d": 46, "Au 5d": 10, "Cu 3d": 10, "the rest": 34}, "states_at_the_fermi_level_per_eV_per_atom_of_its_element": {"Ni 3d": 1.01, "Cu 3d": 0.11, "Au 5d": 0.11}}, "structure": {"cell": {"a": 8.327, "b": 3.82, "c": 5.897, "beta": 132.88}, "sites": [["Ni", "2a", 0, 0, 0], ["Cu", "4i", 0.1982, 0, 0.591], ["Au", "4i", 0.4083, 0, 0.1987]], "relaxed_in": "r²SCAN", "starting_structure": "a calculated one from the Alexandria database"}, "ground_state": {"method": "r²SCAN", "program": "our DFT code", "energy_above_hull_meV_per_atom": 75, "magnetic_order": "none"}, "notes_on_the_results": {"notes": ["Within 1.5 eV of the Fermi level the density of states, per eV and atom and averaged over about 0.1 eV, is highest (3.15) at −0.70 eV. It stays above half of that from −0.88 to −0.53 eV. Within 1.5 eV of the Fermi level it is lowest (0.28) at the upper end of that range."]}, "run_times": {"this_property": ["Our DFT code, r²SCAN single point with density of states (5 atoms, 11×11×11 k-mesh, 20×20×20 k-mesh for the density of states): 33 s on 16 vCPUs (AMD EPYC)."]}}